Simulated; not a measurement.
{"formula": "LaGaGe2", "space_group": "P-3m1", "property": "plasma frequency and Fermi velocity", "method": {"name": "r²SCAN", "program": "The DFT code and BoltzTraP2 26.3.1", "known_error": "In our tests on 28 metals, its plasma frequencies missed the measured ones by 13% in the median and were mostly too high, most of all in the magnets Fe and FeSn, at 1.7 and 2.6 times the measured."}, "notes": ["BoltzTraP2 interpolated the bands from 303 irreducible k-points. The sums over the Fermi surface are at 300 K, without spin–orbit coupling. The plasma frequency is Drude's, unscreened. All electrons are taken to have one mean free path λ, which isn't calculated. Correlations that make electrons heavier are left out."], "values": {"plasma_frequency_eV": 3.7, "rms_fermi_velocity_1e5_m_per_s": 4.59, "resistivity_times_mean_free_path_1e-16_ohm_m2": 19.8, "lowest_plasma_frequency_eV": 1.92, "highest_plasma_frequency_eV": 4.32, "resistivity_times_mean_free_path_along_best_axis_1e-16_ohm_m2": 15.0, "resistivity_times_mean_free_path_along_worst_axis_1e-16_ohm_m2": 54.1}, "structure": {"cell": {"a": 4.366, "c": 11.252}, "sites": [["La", "2c", 0, 0, 0.1907], ["Ga", "2d", "1/3", "2/3", 0.4103], ["Ge", "2d", "1/3", "2/3", 0.0163], ["Ge", "2d", "1/3", "2/3", 0.6377]], "relaxed_in": "r²SCAN", "starting_structure": "a calculated one, made by putting other elements into a structure from the Materials Project or the Crystallography Open Database and relaxing it with the learned potential PET-OMat"}, "ground_state": {"method": "r²SCAN", "program": "dft", "energy_above_hull_meV_per_atom": 64, "magnetic_order": "none"}, "notes_on_the_results": {"notes": ["The plasma frequency is 4.32 eV in the ab plane and 1.92 along c, with a root mean square of 3.70. On their own k-mesh, these sums have 0.58 states per eV and atom at the Fermi level.", "The resistivity times λ is 15.0 × 10⁻¹⁶ Ω m² in the ab plane and 54.1 along c, with a harmonic mean of 19.8."]}, "run_times": {"this_property": ["r²SCAN single point with band energies, 2 runs (8 atoms, 243 k-points): 17 s (bands at 119 k-points) and 21 s (bands at 54 k-points) on 4 vCPUs.", "r²SCAN single point with band energies, 3 runs (8 atoms, 243 k-points): from 10 s (bands at 303 k-points) to 11 s (bands at 320 k-points) on 16 vCPUs (AMD EPYC), summing to 32 s.", "BoltzTraP2, band interpolation and Boltzmann transport, 3 runs (8 atoms): from 6 s (5 bands, 54 irreducible k-points) to 6 s (6 bands, 303 irreducible k-points) on 4 vCPUs (AMD EPYC), summing to 18 s.", "Together these used 12 vCPU-minutes."]}}